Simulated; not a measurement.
{"formula": "YIn(BO3)2", "space_group": "R-3", "property": "band gap under pressure", "method": {"name": "r²SCAN, from cells of slightly less and more volume with the shape and atoms relaxed, at 0 K", "program": "dft", "known_error": "In our tests of r²SCAN on nine mostly stiff crystals without moments, the gap's dE/d ln V was on average 1.0 eV from the measured one and its dE/dP 7 meV per GPa, though a soft crystal's error per GPa can be many times that."}, "notes": ["The remaining notes are on the crystal's structure and ground state.", "The gap in r²SCAN is typically 20 to 30% too narrow, by our tests."], "structure": {"cell": {"a": 4.903, "c": 16.107}, "sites": [["Y", "3a", 0, 0, 0], ["In", "3b", 0, 0, 0.5], ["B", "6c", 0, 0, 0.245], ["O", "18f", 0.0096, 0.2855, 0.2469]], "relaxed_in": "r²SCAN", "starting_structure": "a calculated one, made by putting other elements into a structure from the Materials Project or the Crystallography Open Database and relaxing it with the learned potential PET-OMat"}, "values": {"gap_slope_with_pressure_meV_per_GPa": 57.0, "gap_slope_with_log_volume_eV": -8.79, "least_direct_gap_slope_with_log_volume_eV": -9.09, "hydrostatic_bulk_modulus_GPa": 154}, "ground_state": {"method": "r²SCAN", "program": "dft", "energy_above_hull_meV_per_atom": 15, "band_gap_eV": 4.69, "magnetic_order": "none"}, "notes_on_the_results": {"notes": ["With 2% less and more volume (steps of 0.02 in ln V), and the shape and atoms relaxed, the pressure changes by +3.22 and −2.95 GPa, which is a bulk modulus of 154 GPa. Each 1% of volume changes a by 0.21% and c by 0.59%.", "The r²SCAN gap changes by +176 meV when squeezed and by −175 meV when stretched, so dE/d ln V is −8.79 eV and dE/dP is 57.0 meV per GPa.", "The least direct gap changes by +183 meV when squeezed and by −180 meV when stretched, so its dE/d ln V is −9.09 eV and its dE/dP is 58.9 meV per GPa."]}, "run_times": {"this_property": ["r²SCAN relaxation in a fixed cell, 5 runs (10 atoms, 432 k-points): from 7 s (4 steps) to 10 s (3 steps) on 16 vCPUs (AMD EPYC), summing to 40 s.", "r²SCAN single point with band energies, 3 runs (10 atoms, 98 k-points, bands at 51 k-points): 6 to 8 s each on 4 vCPUs (AMD EPYC), summing to 21 s.", "Together these used 12 vCPU-minutes."]}}